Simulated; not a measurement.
{"formula": "Au3ScO6", "space_group": "P-1", "property": "point defect", "of": {"defect": "Hf on Sc's site"}, "method": {"name": "HSE06 supercell at one k-point, with the atoms held where r²SCAN left them after a search in PBEsol, and corrected for its size", "program": "VASP 6.6.1, with our DFT code for the band gap and the permittivities, and pydefect 0.10.1 for the correction"}, "notes": ["Charges from +1 to −1 were calculated, in a supercell of 60 atoms whose images lie 9.6 Å apart. There, at one mean-value k-point, away from Γ, VASP relaxed ten defect structures with PBEsol, and then, with r²SCAN, the best at each charge that the defect held. A relaxation stops, often at its first step in the second functional, once it is predicted to gain under 4 meV more in the first or 8 meV in the second, and that gain is counted. One that runs out of steps may have up to 50 meV left. The size correction (after Kumagai and Oba) uses a static permittivity of 9.4 to 12.9 by axis.", "Only the nearest neighbours are listed, so longer bonds may be left out.", "Spin–orbit coupling is left out, though it is strong in the 5d shell of Hf, so any level or spin that involves that shell is less sure.", "The remaining notes are on the crystal's structure and ground state.", "In our tests on compounds of Rh, Ir, Pd, Pt or Au with oxygen or a halogen, the gap in r²SCAN was typically 30 to 50% narrower than HSE06's, which may itself be too wide."], "caution": "Some of these results are doubtful; see the notes after them.", "values": {"host_band_gap_eV": 2.54, "stable_charges": [1, 0], "further_charges_may_be_stable": true, "transition_levels": [{"charges": "+1/0", "above_valence_band_eV": 1.96, "below_conduction_band_eV": 0.58}]}, "structure": {"cell": {"a": 4.367, "b": 5.727, "c": 5.832, "alpha": 67.9, "beta": 87.1, "gamma": 90.82}, "sites": [["Au", "1a", 0, 0, 0], ["Au", "1e", 0.5, 0.5, 0], ["Au", "1f", 0.5, 0, 0.5], ["Sc", "1g", 0, 0.5, 0.5], ["O", "2i", 0.1793, 0.1435, 0.6517], ["O", "2i", 0.2393, 0.6884, 0.154], ["O", "2i", 0.3172, 0.6549, 0.6745]], "relaxed_in": "r²SCAN", "starting_structure": "a guess, made by putting other elements into another crystal's structure, and relaxing or resizing it with learned potentials"}, "ground_state": {"method": "r²SCAN", "program": "our DFT code", "energy_above_hull_meV_per_atom": 0, "magnetic_order": "none"}, "notes_on_the_results": {"notes": ["VASP then ran HSE06 on two of the defect's structures and on the perfect cell, with the atoms held. Those are the states that were stable in r²SCAN or might become so, with any other spin that lay lowest in PBEsol but that neither of the two could hold, and the hybrid hasn't tested any other charge. The valence-band top is the perfect cell's highest level, moved by r²SCAN's step from its k-point to the true top, and the gap of 2.5 eV is HSE06's by our DFT code. These values leave out spin–orbit coupling, which narrows the ground state's gap by 0.02 eV.", "As the Fermi level rises through the gap, the defect's charge goes from +1 to 0. (+1/0) lies 1.96 eV above the valence-band top and 0.58 eV below the conduction-band bottom. No negative state was found to be stable in the gap (but no starting structure put a second electron into the first one's distortion).", "Counting from the valence-band top, the study from r²SCAN's energies, in the same gap, has (+1/0) at 1.88 eV. That study's energy at a charge of 0 isn't plain r²SCAN's, whose self-interaction tends to spread a carrier. The trapped electron's energy is taken from its orbital, as calculated in the same structure without that carrier. Not all of that study's levels are settled.", "At a charge of +1, it has 6 O at 2.07 to 2.09 Å, where Sc had 6 O at 2.08 to 2.13 Å. At a charge of 0, with one unpaired electron and 49% of the atoms' spin on one Au, it has 6 O at 2.00 to 2.12 Å, where Sc had 6 O at 2.08 to 2.13 Å.", "With self-interaction taken out, the study in r²SCAN traps an electron 0.65 eV from the conduction-band bottom, at a charge of 0. Methods can differ by half an eV or more on such a carrier, even on one structure.", "Where Hf has a partly filled d or f shell, its levels are less sure, since its structures and spins come from semilocal functionals, and a hybrid too can misplace such a shell. At a charge of −1 the extra electrons spread widely from each of the search's usual starting structures that settled in PBEsol, whose conduction band lies too low. So four distorted starting structures were relaxed again at a k-point where that band lies 0.17 eV higher. None gave a settled structure with those electrons localised in the gap. A DX centre isn't ruled out.", "HSE06 often makes so wide a gap too narrow, by a few tenths of an eV or, in the widest, by over 2 eV, so levels may lie further from one edge or both than is given, and one just inside the true gap may be missed."], "on_the_method": {"known_error": "Twenty donors' levels were 0.13 eV from measured ones on average, but the eight deeper than 0.1 eV were 0.3 off and the worst 1.2."}}, "run_times": {"this_property": ["Our DFT code, r²SCAN single point (10 atoms, 72 k-points): 9 s on 4 vCPUs (AMD EPYC).", "Our DFT code, HSE06 single point with band energies (10 atoms, 120 k-points, bands at 4 k-points): 76 s on 16 vCPUs (AMD EPYC).", "Our DFT code, r²SCAN single point with band energies (10 atoms, 140 k-points, bands at 4 k-points): 14 s on 4 vCPUs (AMD EPYC).", "Our DFT code, r²SCAN DFPT Γ-point phonons, permittivity and Born charges with their ground state (10 atoms, 180 k-points, further k-points of its own for the field's response): 63 s on 16 vCPUs (AMD EPYC).", "pydefect, finite-size charge corrections, 16 runs: 2 to 4 s each on 4 vCPUs, summing to 36 s.", "Its runs, timed or not, include those on the perfect crystal, and the semilocal search for the defect's structures."]}}